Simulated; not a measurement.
{"formula": "SrY2F8", "space_group": "C2/m", "property": "Seebeck coefficient against doping and temperature", "of": {"carriers": "holes"}, "method": {"name": "Boltzmann equation at a constant relaxation time, on HSE06's bands with spin–orbit coupling, as our own script fitted them to its levels and r²SCAN's", "program": "The DFT code and BoltzTraP2 26.3.1", "known_error": "In our only tests with gaps over 1 eV in r²SCAN, on three oxides and TiCoSb, whose gaps reach 2.2 eV, it fell short of all 14 measured coefficients, typically by a third."}, "notes": ["BoltzTraP2 interpolated the bands from 151 k-points that symmetry leaves distinct, and misses further points near the edges by about 1 meV.", "Each mass is that of one parabolic band with as many holes and the same conductivity or Seebeck coefficient.", "The values without an axis are for grains of all orientations side by side. In so low a symmetry the axes are the conductivity's principal ones, which are found anew at each doping and temperature.", "While one sign of carrier conducts, the coefficient depends on how the relaxation time changes with energy, and not on its length. The second set of values has scattering in proportion to the density of states, which in doped crystals missed measurements by more, nearly always falling short, and sometimes had the wrong sign.", "Doping only moves the Fermi level in the static crystal's bands, which is crude at 10²¹ per cm³. Phonon drag and polarons are left out, and whether the crystal can be so doped or so heated isn't calculated.", "The remaining notes are on the crystal's structure and ground state.", "The gap of a halide in r²SCAN is typically 25 to 35% too narrow, by our tests."], "caution": "Some of these results are doubtful; see the notes after them.", "values": {"net_doping_per_cm3": [1e+18, 1e+19, 1e+20, 1e+21], "seebeck_coefficient_microvolt_per_K": {"300 K": [752, 554, 358, 170], "600 K": [821, 623, 424, 227], "900 K": [870, 672, 474, 278]}, "seebeck_coefficient_with_scattering_by_density_of_states_microvolt_per_K": {"300 K": [658, 460, 264, 88], "600 K": [766, 568, 370, 178], "900 K": [829, 630, 432, 239]}, "seebeck_coefficient_by_axis_microvolt_per_K": {"best conducting": {"300 K": [755, 557, 360, 171], "600 K": [808, 610, 411, 211], "900 K": [841, 643, 444, 245]}, "second": {"300 K": [744, 546, 350, 171], "600 K": [864, 666, 468, 278], "900 K": [932, 734, 536, 341]}, "third": {"300 K": [748, 550, 353, 164], "600 K": [826, 628, 430, 235], "900 K": [894, 696, 498, 304]}}, "conductivity_over_relaxation_time_1e18_per_ohm_m_s": {"300 K": [0.0043, 0.043, 0.42, 3.7], "600 K": [0.0023, 0.023, 0.22, 2.1], "900 K": [0.0016, 0.016, 0.16, 1.5]}, "conductivity_over_relaxation_time_by_axis_1e18_per_ohm_m_s": {"best conducting": {"300 K": [0.009, 0.09, 0.89, 7.8], "600 K": [0.0046, 0.046, 0.46, 4.2], "900 K": [0.003, 0.03, 0.3, 2.8]}, "second": {"300 K": [0.0021, 0.021, 0.21, 1.7], "600 K": [0.0012, 0.012, 0.12, 1.2], "900 K": [0.0012, 0.012, 0.12, 1.1]}, "third": {"300 K": [0.0018, 0.018, 0.18, 1.5], "600 K": [0.00094, 0.0094, 0.093, 0.85], "900 K": [0.00072, 0.0072, 0.072, 0.68]}}, "fermi_level_below_the_valence_band_top_eV": {"300 K": [-0.16, -0.1, -0.04, 0.02], "600 K": [-0.4, -0.28, -0.16, -0.04], "900 K": [-0.65, -0.47, -0.29, -0.11]}, "conductivity_mass_in_electron_masses": {"300 K": [6.5, 6.5, 6.6, 7.7], "600 K": [12, 12, 13, 14], "900 K": [17, 17, 18, 18]}, "seebeck_mass_in_electron_masses": {"300 K": [7.4, 7.4, 7.5, 7.4], "600 K": [6.3, 6.3, 6.3, 6.0], "900 K": [6.2, 6.2, 6.2, 6.1]}, "highest_power_factor_over_relaxation_time_1e10_W_per_m_K2_s": {"300 K": 11, "600 K": 11, "900 K": 12}, "doping_at_that_power_factor_per_cm3": {"300 K": 9e+20, "600 K": 1e+21, "900 K": 1e+21}, "seebeck_coefficient_at_that_power_factor_microvolt_per_K": {"300 K": 182, "600 K": 227, "900 K": 278}, "gap_of_these_bands_eV": 9.41}, "structure": {"cell": {"a": 6.891, "b": 10.237, "c": 4.203, "beta": 101.83}, "sites": [["Sr", "2a", 0, 0, 0], ["Y", "4h", 0, 0.3219, 0.5], ["F", "4g", 0, 0.2472, 0], ["F", "4i", 0.3794, 0, 0.2063], ["F", "8j", 0.1887, 0.1354, 0.5723]], "relaxed_in": "r²SCAN", "starting_structure": "a calculated one, made by putting other elements into a structure from the Materials Project or the Crystallography Open Database and relaxing it with the learned potential PET-OMat"}, "ground_state": {"method": "r²SCAN", "program": "dft", "energy_above_hull_meV_per_atom": 22, "magnetic_order": "none"}, "notes_on_the_results": {"notes": ["The holes are so heavy that they may hop rather than move in bands, which the calculation assumes.", "The bands are r²SCAN's, corrected by a fit to HSE06's own levels at 59 k-points. Near the edges the fit misses a point that is left out of it by about 2 meV, on average.", "The bands have a gap of 9.41 eV, against a gap of 7.90 eV in r²SCAN with spin–orbit coupling.", "Within 0.3 eV of their top, the valence bands have maxima at the zone-boundary point k = (0, 1, 0.5) (one valley), at Γ (one valley, 0.05 eV lower), at the zone-boundary point k = (0, 1, 0) (one valley, 0.18 eV lower), at a point near k = (0.44, 0, −0.07) (2 valleys, 0.22 eV lower) and further off at other points. Here k is in the reciprocal axes of the conventional cell. Valleys with a barrier of under 15 meV between them count as one.", "The highest power factor is sought among the dopings of 10¹⁷ to 10²¹ per cm³ that give the coefficient the carriers' own sign, and leave the Fermi level within 0.5 eV of the gap. At 600 and 900 K it is still rising at one of those limits."]}, "run_times": {"this_property": ["r²SCAN+SOC single point with band energies, 4 runs (11 atoms, 80 k-points): from 8 s (bands at 20 k-points) to 18 s (bands at 82 k-points) on 16 vCPUs, summing to 52 s.", "Gaussian-process model of a hybrid's correction to the bands, 3 runs: 1 to 2 s each on 4 vCPUs (AMD EPYC), summing to 5 s.", "HSE06+SOC single point with band energies, 2 runs (11 atoms, 24 k-points, light settings): 43 s (bands at 20 k-points) and 58 s (bands at 28 k-points) on 16 vCPUs (AMD EPYC).", "BoltzTraP2, band interpolation and Boltzmann transport (11 atoms, 14 bands, 151 irreducible k-points): 7 s on 4 vCPUs (AMD EPYC).", "BoltzTraP2, band interpolation and search for valleys (11 atoms, 14 bands, 151 irreducible k-points): 2 s on 4 vCPUs (AMD EPYC).", "Together these used 42 vCPU-minutes."]}}